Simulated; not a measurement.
{"material": "Fm-3m HfO₂(110) on Im-3m Mo(110)", "what": "A dielectric film's permittivity, and the inverse capacitance of its ideal interface, calculated in r²SCAN+rVV10", "check_against_measurements": "The interface capacitance from this method failed its check against measurements, so it is only an ideal, abrupt interface's and shouldn't be taken for a real device's. On six measured capacitors it did worse than guessing, being about 60 m²/F too low for two of amorphous Al₂O₃, for which sapphire stood in, and from 7 too low to 9 too high for the others. The permittivities were far better than guessing, but also missed the bars that were set beforehand: the static one through a few crystals with soft modes, and the electronic one narrowly.", "cell": {"method": "Both lattices are from r²SCAN+rVV10 in VASP, and the electrode is strained to fit the film. This is the pair's smallest fit, whose faces needn't be those that would grow. The learned potential PET-MAD, with D3's dispersion, relaxed 32 placings and chose the endings and how the two lie. r²SCAN+rVV10 in our DFT code then relaxed the stack to 0.01 eV/Å, within any symmetry that it nearly had, and with the electrode's last 3 Å held where that potential left it. The DFT runs have no spin. It wasn't searched for unstable modes, and nothing tests whether the two would react.", "film": {"bulk_lattice_lengths_A": [5.038, 5.038, 5.038], "atoms": 108, "thickness_between_outer_atoms_A": 20.0, "plane_at_the_interface_before_relaxing": "3 Hf and 6 O"}, "electrode": {"bulk_lattice_lengths_A": [3.149, 3.149, 3.149], "atoms": 40, "thickness_between_outer_atoms_A": 9.0, "plane_at_the_interface_before_relaxing": "8 Mo", "strain_in_the_plane": "−2.0% and −2.0%"}, "shortest_distance_across": "2.30 Å, from the electrode's Mo to the film's O"}, "definitions": "The permittivity is along the film's normal. For a film of thickness t, 1/C per area is t/(ε ε₀) plus this one interface's inverse capacitance, and a capacitor's other interface adds its own. t counts from where the film would begin if all its atoms had the density of its middle, and each Å by which that plane is moved into the film adds 11.29/ε m²/F. A negative value only means that the film acts thinner than t. The added oxide thickness is the same quantity in Å of SiO₂. The electrode's imperfect screening is included. A small part of that, the Fermi level's rise within its bands, was worked out from its levels outside the program. Here t counts from 1.33 Å above the electrode's highest atom. Our DFT code's own output counts t from the input's dielectric_boundary, midway between the two sides, and lacks that small part, so it prints another value.", "with_relaxed_ions": {"method": "r²SCAN+rVV10, on 4×3 k-points with 0.15 eV of Gaussian smearing. A charged sheet over the film draws in 3×10¹² electrons per cm², and the values come from a straight line through the potential's change in the film. The ions relax in its field, at 0 K, with the film free along its normal and in shear but clamped in its plane. Constant forces cancel those that the first relaxation left.", "program": "Our DFT code (PAW, 500 eV)", "known_error": "The permittivity was a median of 4% from measurements at room temperature, on 39 crystals, but four of the five measured above 30 came out 18 to 110% too high. The inverse capacitance failed its check, and in trials on about 40 stacks a thicker film, a tighter relaxation or an electrode's finer k-mesh moved it by up to 0.8 m²/F, but for one that then fell into another structure.", "warnings": ["Some of these results are doubtful; see the notes after them."], "why_null": "The film is too thin or uneven for one permittivity, which varies by 7% in its middle.", "errors_from_the_lines_bend_and_any_leak_alone": {"permittivity": 3.0, "inverse_capacitance_m2_per_F": 0.3}, "static_permittivity": null, "inverse_interface_capacitance_m2_per_F": -1.3, "added_oxide_thickness_A": -0.5, "notes_on_the_results": {"warnings": ["The gate stack's results may be inaccurate because the permittivity varies by 7.4% near the middle of the film. Use a thicker film of one material.", "So high a permittivity rests on a soft mode, and is very sensitive to the lattice and the temperature."]}}, "with_frozen_ions": {"method": "r²SCAN+rVV10, on 4×3 k-points with 0.15 eV of Gaussian smearing. A charged sheet over the film draws in 3×10¹² electrons per cm², and the values come from a straight line through the potential's change in the film. The ions are frozen.", "program": "Our DFT code (PAW, 500 eV)", "known_error": "The permittivity was 5% too high on average, against 36 measured crystals. This inverse capacitance wasn't compared with measurements. A k-mesh twice as fine moved it by up to 0.3 m²/F on ten electrodes. VASP repeated it within 0.5 on five of the six stacks that had a value in both codes.", "errors_from_the_lines_bend_and_any_leak_alone": {"permittivity": 0.01, "inverse_capacitance_m2_per_F": 0.05}, "electronic_permittivity": 4.93, "inverse_interface_capacitance_m2_per_F": -1.2, "added_oxide_thickness_A": -0.4}, "bulk_crystal": {"method": "The dielectric response of the film's bulk crystal in r²SCAN+rVV10, along the film's normal, at 0 K and in a fixed cell", "program": "our DFT code", "known_error": "Against measurements, the electronic value was 5% too high on average (41 crystals). The static one was a median of 5% off (43), but up to 60% too high where a mode is soft, and over three times too high in rutile.", "pressure_at_this_lattice_GPa": 1.4, "static_permittivity": 31.9, "electronic_permittivity": 4.93}, "structure": {"about": "As relaxed above. The first 108 atoms are the film's.", "cell_in_the_plane_A": [[3.562, 5.038], [-7.125, 5.038]], "symbols": "Hf O O Hf O O Hf O O Hf O O Hf O O Hf O O Hf O O Hf O O Hf O O Hf O O Hf O O Hf O O Hf O O Hf O O Hf O O Hf O O Hf O O Hf O O Hf O O Hf O O Hf O O Hf O O Hf O O Hf O O Hf O O Hf O O Hf O O Hf O O Hf O O Hf O O Hf O O Hf O O Hf O O Hf O O Hf O O Hf O O Mo Mo Mo Mo Mo Mo Mo Mo Mo Mo Mo Mo Mo Mo Mo Mo Mo Mo Mo Mo Mo Mo Mo Mo Mo Mo Mo Mo Mo Mo Mo Mo Mo Mo Mo Mo Mo Mo Mo Mo", "positions_A": "-1.78 7.55 36.67; -3.56 8.77 36.94; 0.00 6.34 36.94; 0.00 5.04 35.30; -1.77 6.28 35.10; -5.35 3.79 35.10; -1.78 7.55 33.23; -3.57 3.78 33.33; -3.55 6.30 33.33; -3.56 5.04 31.58; -1.78 6.29 31.51; -5.34 3.78 31.51; -1.78 7.55 29.71; -3.56 8.82 29.73; 0.00 6.29 29.73; -3.56 5.04 27.97; -1.80 6.30 27.96; -1.76 8.81 27.96; -1.78 7.55 26.15; -3.56 8.81 26.21; -3.54 6.29 26.15; -3.56 5.04 24.39; -1.72 6.30 24.37; -1.84 8.81 24.37; -1.78 7.55 22.54; -3.57 8.81 22.50; -3.54 6.29 22.62; -3.56 5.04 20.86; -1.86 6.31 20.77; -5.26 3.76 20.77; -1.78 7.55 18.95; -3.56 8.81 19.12; -3.66 6.32 18.98; -3.56 5.04 17.34; -1.72 6.26 17.27; -1.84 8.85 17.27; -5.34 7.55 36.66; 0.00 3.73 36.92; -3.56 6.34 36.91; -3.56 5.04 35.28; -5.35 6.29 35.09; 1.79 3.79 35.11; 1.78 2.52 33.23; -3.56 8.81 33.31; -0.01 1.26 33.32; 0.00 0.00 31.58; -5.34 6.29 31.54; 1.78 3.77 31.51; 1.78 2.52 29.71; -0.02 3.78 29.75; -3.58 6.29 29.74; 0.00 -0.01 27.97; -5.35 6.29 27.92; 1.76 3.77 27.96; 1.79 2.52 26.14; 0.02 3.78 26.14; -0.02 1.25 26.14; 0.00 0.01 24.40; -5.34 6.30 24.38; 1.84 3.77 24.38; 1.78 2.52 22.57; 0.03 3.78 22.64; -0.03 1.26 22.64; -7.10 5.05 20.83; -5.35 6.27 20.87; 1.68 3.76 20.74; 1.79 2.55 18.90; -0.11 3.75 18.96; 0.11 1.28 18.96; 3.56 5.01 17.38; -5.31 6.29 16.91; 1.87 3.79 17.25; -1.78 2.52 36.66; -3.56 3.73 36.91; 0.00 1.30 36.92; -3.56 10.07 35.30; 1.78 6.28 35.11; -1.78 3.78 35.09; -1.78 2.51 33.23; 0.01 3.77 33.32; 0.00 6.30 33.31; 0.00 5.03 31.58; -1.78 1.26 31.51; -1.78 3.78 31.54; -1.78 2.52 29.71; -3.54 3.78 29.74; 0.02 1.26 29.75; 0.00 5.04 27.97; -1.76 1.26 27.96; -1.78 3.78 27.92; -1.79 2.51 26.14; -3.58 3.78 26.15; 0.00 6.30 26.21; 0.00 5.03 24.40; -1.84 1.26 24.38; -1.79 3.77 24.38; -1.78 2.52 22.57; -3.58 3.78 22.62; 0.01 6.30 22.50; -0.02 5.02 20.83; -1.68 1.27 20.74; -1.77 3.80 20.87; -1.79 2.48 18.90; -3.46 3.75 18.98; -0.01 6.30 19.12; 0.00 5.06 17.38; 1.69 6.28 17.25; -1.81 3.78 16.91; -2.23 8.81 6.00; -4.90 5.04 8.18; -2.23 8.82 10.44; -4.90 5.03 12.70; -2.17 8.78 14.97; 1.34 6.29 6.00; -1.34 2.52 8.18; 1.34 6.29 10.45; -1.32 2.49 12.70; 1.36 6.28 14.97; 0.45 1.26 6.00; 1.34 2.52 8.18; 0.45 1.26 10.45; 1.33 2.54 12.70; 0.52 1.31 14.88; -4.01 6.29 6.00; -3.12 7.55 8.18; -4.01 6.30 10.45; -3.12 7.57 12.70; -4.05 6.30 14.83; -3.12 3.78 6.00; -2.23 5.04 8.18; -3.12 3.77 10.45; -2.23 5.04 12.70; -3.07 3.77 14.83; -0.45 3.78 6.00; 0.45 5.04 8.18; -0.45 3.78 10.45; 0.45 5.04 12.73; -0.52 3.72 14.88; 2.23 3.78 6.00; 3.12 5.04 8.18; 2.23 3.78 10.45; 3.12 5.03 12.73; 2.20 3.79 14.97; -1.34 6.29 6.00; -0.45 7.55 8.18; -1.33 6.29 10.44; -0.44 7.54 12.70; -1.39 6.33 14.97"}, "run_times": ["structure search with the learned potential PET-MAD and D3 (148 atoms): 452 s on 16 vCPUs (AMD EPYC).", "r²SCAN+rVV10 relaxation of the stack in our DFT code (148 atoms): 741 s on 16 vCPUs (AMD EPYC).", "r²SCAN+rVV10 gating of the stack with frozen ions in our DFT code (148 atoms): 686 s on 16 vCPUs (AMD EPYC).", "r²SCAN+rVV10 gating of the stack with relaxed ions in our DFT code (148 atoms): 1,530 s on 32 vCPUs (AMD EPYC).", "r²SCAN+rVV10 dielectric response of the bulk crystal in our DFT code (3 atoms): 16 s on 16 vCPUs (AMD EPYC)."]}